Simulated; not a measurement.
{"formula": "Ba3MoO6", "space_group": "C2/m", "property": "point defect", "of": {"defect": "Ba vacancy", "site_is_one_of": [["Ba", "2a", 0, 0, 0], ["Ba", "4i", 0.243, 0, 0.7273]]}, "method": {"name": "r²SCAN supercell at one k-point, searched from several starting structures in PBEsol, corrected for its size, and set against HSE06's band edges", "program": "VASP 6.6.1, with our DFT code for the band edges and the permittivity, and pydefect 0.10.1 for the correction", "known_error": "This sort of defect wasn't checked systematically, but donors' levels deeper than 0.1 eV were 0.4 eV from measured ones on average, and anion vacancies' 0.6 eV; formation energies were 0.5 eV off for Schottky and Frenkel pairs, nearly all in halides, and a like calculation of neutral oxygen vacancies was 0.8 eV off."}, "notes": ["Charges from +4 to −2 were calculated, in a supercell of 60 atoms whose images lie 10.5 Å apart. There, at one mean-value k-point, away from Γ, VASP relaxed 34 defect structures with PBEsol, and then, with r²SCAN, the best at each charge that the defect held. A relaxation stops, often at its first step in the second functional, once it is predicted to gain under 4 meV more in the first or 8 meV in the second, and that gain is counted. One that runs out of steps may have up to 50 meV left. The size correction (after Kumagai and Oba) uses a static permittivity of 21 to 53 by axis.", "Each charge's spin was chosen at a k-point that splits degenerate levels, and in PBEsol unless another came close there, so a higher one may be the true one.", "The remaining notes are on the crystal's structure and ground state.", "The gap in r²SCAN is typically 20 to 30% too narrow, by our tests."], "caution": "Some of these results are doubtful; see the notes after them.", "values": {"stable_charges": null, "transition_levels": null, "formation_energy_with_fermi_level_at_valence_band_top_eV": null, "formation_energy_with_fermi_level_in_mid_gap_eV": null}, "structure": {"cell": {"a": 10.503, "b": 6.09, "c": 6.315, "beta": 123.38}, "sites": [["Ba", "2a", 0, 0, 0], ["Ba", "4i", 0.243, 0, 0.7273], ["Mo", "2d", 0, 0.5, 0.5], ["O", "4i", 0.2956, 0, 0.1995], ["O", "8j", 0.0588, 0.277, 0.3523]], "relaxed_in": "r²SCAN", "starting_structure": "a calculated one from the Alexandria database"}, "ground_state": {"method": "r²SCAN", "program": "our DFT code", "energy_above_hull_meV_per_atom": 26, "magnetic_order": "none"}, "notes_on_the_results": {"notes": ["The band edges are HSE06's, by our DFT code, 3.3 eV apart. Aligned by the mean electrostatic potential, HSE06's valence-band top lies 0.71 eV below r²SCAN's, and its conduction-band bottom 0.27 eV above r²SCAN's, whose gap is 2.34 eV with the supercell's settings. Unless it is said below, a deep level stays put while those edges move, so its depth changes by that edge's shift.", "The defect's levels aren't settled, since at a charge of +4, +3, +2 and 0 the whole cell rearranged. Started from the same rearrangement, the perfect supercell falls by 1.36 eV in PBEsol, so at the search's rough settings the crystal itself isn't stable.", "The study goes on without counting those runs of the defect, so none of the numbers below is settled. That leaves no calculated state at a charge of +4 and +3, though one there may be stable. It may lie far lower, so any formation energy below may be far too high, and any charge beyond those that were calculated is a guess. As the Fermi level rises through the gap, the defect's charge goes from +2 to −2. (+2/−2) lies 1.12 eV above the valence-band top and 2.19 eV below the conduction-band bottom. It takes more than one electron at once (negative U), and there the charge +1 lies 0.28 eV higher, 0 lies 0.43 eV higher and −1 lies 0.09 eV higher.", "At a charge of −2, its 6 nearest O (at first 2.58 to 2.63 Å away) move by under 0.05 Å on average. At a charge of +2, with two unpaired electrons and 91% of the atoms' spin on eight O, its 6 nearest O (at first 2.58 to 2.63 Å away) move about 0.05 Å inwards.", "Formation energy, not settled: 1.13 eV with the Fermi level in mid-gap (−0.05 eV at the valence-band top and −2.18 eV at the conduction-band bottom), under the conditions of growth that favour the defect most, with a chemical potential, counted from the element at 0 K, of −4.42 eV for Ba, in equilibrium with O₂ gas at 1000 K and 1 bar and solid BaO from the Materials Project. Under the conditions that favour it least, it costs 2.55 eV more. Where the energy is below zero, the defect would form until it had moved the Fermi level. These energies put the crystal 26 meV per atom above its competing phases of other formulas, which is within the functional's error, so it is taken as level with them, which narrows the chemical potentials' range or fixes them.", "At a charge of +2 the defect can capture an electron from the conduction-band bottom, which frees 1.91 eV. Its luminescence isn't settled, since its levels aren't, so these numbers are only for information. The atoms then move, by 3.4 amu^½ Å in mass-weighted distance, and give 0.89 eV to phonons, so the emission peaks at 1.02 eV. Of that relaxation, 0.20 eV is the correction for the cell's size, mostly for the ions' polarisation beyond it. The motion and its forces are only those within the cell. By the forces that set off that motion, the phonons' mean energy is 52 meV, and so the Huang–Rhys factor is 17. That makes the band 0.50 eV wide at half its height in the cold, and 0.58 eV at 300 K. The two states' parabolas cross 0.29 eV up, which is the classical barrier to capture without light. Any error in HSE06's gap passes into these energies. This capture is at the level (+2/+1), 1.40 eV above the valence-band top and 1.91 eV below the conduction-band bottom. That isn't among the levels above, since the state at a charge of +1 misses being stable by 0.28 eV where it comes nearest. In that state, with one unpaired electron and 84% of the atoms' spin on six O, its 6 nearest O (at first 2.58 to 2.63 Å away) move by up to 0.1 Å outwards and 0.1 Å inwards.", "At a charge of +4, +3, +2, +1 and 0 at least one starting structure didn't settle, or rearranged the whole cell, and is left out. It didn't settle on every site, so a lower one may have been missed. At a charge of 0 or above, the vacancy's holes can bond the anions around it in many ways. So further starting structures brought those anions together, or moved one towards the empty site. The most promising new structures, if any, were also relaxed in r²SCAN, and count where it finds them clearly lower. A still lower one isn't ruled out. The spin isn't settled, since with four unpaired electrons the charge of +2 lies only about 0.02 eV higher than with two.", "These further numbers aren't settled. States at a charge of +4, +3, +2 and 0 aren't counted, since the whole cell rearranged. If they are counted, then by r²SCAN's own states, at +4, +3, +2, +1, 0, −1 and −2, (+2/0) lies 1.57 eV below the conduction-band bottom, (0/−2) lies 1.29 eV below the conduction-band bottom, the uncounted state at a charge of +4 misses being stable by 0.85 eV and the uncounted state at a charge of +3 misses being stable by 0.81 eV. A carrier in a wide orbital is counted from its band edge there, and moves with it from r²SCAN to HSE06. The energy of so spread a hole depends on the cell. At its one k-point, the perfect crystal's highest filled level lies 0.19 eV below the valence-band top. A rearranged cell's energy may include the 1.36 eV that the perfect supercell gains too. The formation energy in mid-gap is then 0.23 eV, under the conditions of growth that favour the defect most.", "Another form of this crystal is 3 meV per atom lower, so this one may be unstable to a distortion that this supercell can't hold."]}, "run_times": {"this_property": ["Our DFT code, r²SCAN single point (10 atoms, 60 k-points): 10 s on 4 vCPUs (AMD EPYC).", "Our DFT code, HSE06 single point with band energies (10 atoms, 60 k-points, bands at 5 k-points): 99 s on 16 vCPUs (AMD EPYC).", "Our DFT code, r²SCAN single point with band energies (10 atoms, 5×5×5 k-mesh, bands at 4 k-points): 10 s on 4 vCPUs (AMD EPYC).", "Our DFT code, r²SCAN DFPT Γ-point phonons, permittivity and Born charges with their ground state (10 atoms, 96 k-points, further k-points of its own for the field's response): 31 s on 16 vCPUs (AMD EPYC).", "pydefect, finite-size charge corrections, 43 runs: 2 to 5 s each on 4 vCPUs, summing to 2.0 min.", "Its runs, timed or not, include those on the perfect crystal, and any on an element, but not those behind its hull of competing phases."]}}